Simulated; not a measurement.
{"formula": "V3MoRu2", "space_group": "Cmmm", "property": "orbital make-up of the electronic states", "method": {"name": "r²SCAN, with Löwdin's projections of the states", "program": "our DFT code", "known_error": "In our tests on 61 crystals, our DFT code and VASP agreed within 0.05 eV on a centre and 1 point on a share nine times in ten, but another choice of orbitals often changes a share by 10 to 60% of itself, and typically moves a centre by 0.1 eV, or by 0.3 for an early metal's d and 0.7 for a metal's p."}, "notes": ["Our DFT code projects the states on free atoms' orbitals, made orthogonal by Löwdin's method, and our own script averages over energy, so counts and shares are approximate.", "A shell's centre is the mean energy of the middle 80% of its filled states, over all its element's atoms, and its marks are the means around their 10% and 90% points. Its count includes its share of the bonds, so a formally empty shell has one too.", "Energies are from the Fermi level, and states are counted down to −12 eV, or −17 for V 3d and Mo 4d. A shell may have gaps between its marks, so its centre is a mean and needn't be a level. Weight in a distant band can pull a mark far out, and the centre too.", "Densities of states are of both spins, and are converged to about 5%, except beside narrow peaks and in dips. Those at the Fermi level are averaged over about 0.1 eV, so beside a steep edge they take in its tail.", "The rest of the states lies in shells that aren't named, such as most elements' outer s, or in no orbital, as between the atoms. Most metals' empty p shells aren't projected on, so their neighbours' counts and shares take in part of that weight."], "structure": {"cell": {"a": 4.252, "b": 12.767, "c": 6.022}, "sites": [["V", "4k", 0, 0, 0.247], ["V", "8n", 0, 0.3322, 0.2467], ["Mo", "4i", 0, 0.1651, 0], ["Ru", "2b", 0.5, 0, 0], ["Ru", "2c", 0.5, 0, 0.5], ["Ru", "4j", 0, 0.1659, 0.5]], "relaxed_in": "r²SCAN", "starting_structure": "a calculated one from the Alexandria database"}, "values": {"filled_shells": {"V 3d": {"electrons_per_atom": 3.8, "centre_eV": -2.65, "lower_mark_eV": -4.7, "upper_mark_eV": -0.7}, "Mo 4d": {"electrons_per_atom": 5.4, "centre_eV": -2.84, "lower_mark_eV": -4.8, "upper_mark_eV": -1.1}, "Ru 4d": {"electrons_per_atom": 7.3, "centre_eV": -3.51, "lower_mark_eV": -5.0, "upper_mark_eV": -1.6}}, "states_at_the_fermi_level_per_eV_per_atom": 0.78, "mean_states_per_eV_per_atom_in_ranges_from_the_fermi_level": {"−1.5 to 0 eV": 0.59, "−0.3 to 0 eV": 0.53, "0 to 0.3 eV": 1.14, "0 to 1.5 eV": 1.61}, "shares_at_the_fermi_level_percent": {"V 3d": 71, "Ru 4d": 19, "Mo 4d": 4, "the rest": 6}, "states_at_the_fermi_level_per_eV_per_atom_of_its_element": {"V 3d": 1.1, "Mo 4d": 0.18, "Ru 4d": 0.43}}, "ground_state": {"method": "r²SCAN", "program": "our DFT code", "energy_above_hull_meV_per_atom": 6, "magnetic_order": "none"}, "notes_on_the_results": {"notes": ["Within 1.5 eV of the Fermi level the density of states, per eV and atom and averaged over about 0.1 eV, is highest (2.12) at +0.60 eV. Within 1.5 eV of the Fermi level it is lowest (0.28) at −0.40 eV."]}, "run_times": {"this_property": ["Our DFT code, r²SCAN single point with density of states (12 atoms, 486 k-points, 2,816-point k-mesh for the density of states): 58 s on 16 vCPUs (AMD EPYC)."]}}